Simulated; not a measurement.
{"formula": "CeSi5", "space_group": "Immm", "property": "phonon-limited electrical resistivity", "method": {"name": "An attempt at harmonic phonons and their coupling to the electrons by linear response in r²SCAN, without spin–orbit coupling, and then at the Boltzmann equation, whose result our own script scales to the converged plasma energy", "program": "dft", "known_error": "In our tests it gave 0.35 to 1.6 times the measured resistivities of 37 compounds, and typically 0.85 times, but no crystal in those tests has f electrons among its bands."}, "notes": ["The DFT code relaxed the crystal again in r²SCAN, where its volume is the same. Linear response gave its harmonic phonons and their coupling to the electrons, on a mesh that stands for a supercell 11 Å wide. The electrons' smearing of 0.4 eV, with which the phonons were calculated, can hide a weak charge-density wave. For the sums over the Fermi surface, the phonons and their coupling were interpolated onto a much denser mesh.", "r²SCAN treats the f electrons of Ce as ordinary band electrons, which is wrong where they are nearly localised. Their repulsion, which is left out, makes them heavier and scatters the carriers, so the real resistivity may be several times higher. Spin–orbit coupling is left out, which may matter with Ce.", "The remaining notes are on the crystal's structure and ground state.", "r²SCAN leaves the 4f electron of trivalent Ce at the Fermi level, which can make an insulator a metal. A partly filled 4f shell has several states in r²SCAN, and a calculation can end in one that is up to 0.1 eV per atom above the lowest."], "caution": "Some of these results are doubtful; see the notes after them.", "structure": {"cell": {"a": 3.739, "b": 6.044, "c": 9.294}, "sites": [["Ce", "2a", 0, 0, 0], ["Si", "2d", 0.5, 0, 0.5], ["Si", "8l", 0, 0.195, 0.3278]], "relaxed_in": "r²SCAN", "starting_structure": "a calculated one from the Materials Project"}, "values": {"resistivity_300K_microohm_cm": null}, "ground_state": {"method": "r²SCAN", "program": "dft", "energy_above_hull_meV_per_atom": 154, "magnetic_order": "ferromagnetic", "kind_of_order_is_decided_in_this_method": false}, "notes_on_the_results": {"notes": ["No value is given. The ground state has moments, which a run in PBEsol didn't keep, and this calculation is of the crystal without them.", "The run's numbers follow all the same. They may be far off.", "By the Boltzmann equation, phonons give a perfect crystal 17.2 μΩ cm at 300 K, as the inverse of its mean conductivity. It is 13.9 along a, 29.1 along b and 14.7 along c.", "Carriers, in r²SCAN: a plasma energy of 5.04 eV, 0.53 states per eV per atom at the Fermi level, and a root mean square speed of 0.57 × 10⁶ m/s. The plasma energy is a root mean square over directions. It is 5.61 along a, 3.80 along b and 5.51 along c.", "Scattering: λ = 0.34, and λ_tr = 0.44 with each collision counted by how much it turns the current. Half of λ_tr comes from phonons under 21.0 meV. The lifetime, by Drude's formula, is 11.2 fs.", "In μΩ cm, the resistivity is 1207 λ_tr over the square of the plasma energy in eV, times 0.93 for how fully 300 K excites the phonons, and times 0.88 for the rest: the current favours the states that scatter least, and the bands change within kT of the Fermi level. With only the temperature and the phonons' excitation changed, as in Ziman's formula, it rises by 0.383% per K at 300 K, and falls to 2.10 μΩ cm at 77 K, where that formula errs high. Half of the resistivity at 77 K comes from phonons under 17.1 meV.", "The mean free path, weighted by the current, is 7.56 nm. A square wire 8 nm wide along a, the best of three directions at right angles, would have 27.0 μΩ cm, if its walls scatter every electron diffusely. Wires in other directions may differ: in our two tests on cubic metals, they gave up to 7% more in NiAl, and about twice as much in ReO₃.", "By Drude's formula, the resistivity is scaled from the plasma energy on the Fermi surface's mesh to the converged one. The mean free path isn't scaled, and its change with the mesh isn't given. With an eighth of the points on the mesh for the Fermi surface, the resistivity comes out 6% lower, and changes by up to 7% along single directions, and the wire's differs by 1%. That is usually mostly the coarser mesh's own error, and no error bar. The full mesh's density of states is within 3% of the converged one. The phonons' own mesh wasn't refined. At q = (0.5, 0, 0.5) and q = (0.5, 0.5, 0) in the reciprocal axes of the cell that is given, where a distortion would double the primitive cell, the phonons are merely interpolated, so an instability there could be missed.", "The remaining notes are on the crystal's structure and ground state.", "The magnetic order is undecided, since the lowest states are too close to rank with confidence. DFT often gives a metal weak moments that the real one lacks, so this one's may not be real."]}, "run_times": {"this_property": ["r²SCAN single point, 2 runs (6 atoms): 6 s (80 k-points) and 11 s (864 k-points) on 4 vCPUs (Intel Xeon).", "r²SCAN relaxation (6 atoms, 360 k-points, 2 steps): 9 s on 4 vCPUs (Intel Xeon).", "r²SCAN DFPT electron–phonon coupling with its ground state, Boltzmann resistivity and Eliashberg equations (6 atoms, 324 k-points, 12-point q-mesh, 6,144-point fine k- and q-mesh): 45 min on 16 vCPUs (Intel Xeon).", "Together these used 12 vCPU-hours."]}}